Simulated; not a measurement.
{"formula": "RbVSe2", "space_group": "Fddd", "property": "band gap and magnetic moments under pressure", "method": {"name": "r²SCAN+rVV10, from cells of slightly less and more volume with the shape and atoms relaxed, at 0 K", "program": "dft", "known_error": "In our tests of r²SCAN on nine mostly stiff crystals without moments, the gap's dE/d ln V was on average 1.0 eV from the measured one and its dE/dP 7 meV per GPa, though a soft crystal's error per GPa can be many times that, and those tests say nothing of a magnet's slopes."}, "notes": ["The remaining notes are on the crystal's structure and ground state.", "Without a U, the gap in r²SCAN+rVV10 of a compound with moments on an open d shell can be several times too narrow.", "r²SCAN+rVV10 can choose the wrong magnetic order, or give one to a crystal that really has none."], "caution": "Some of these results are doubtful; see the notes after them.", "values": {"gap_slope_with_pressure_meV_per_GPa": -29.0, "gap_slope_with_log_volume_eV": 0.51, "least_direct_gap_slope_with_log_volume_eV": 0.4, "log_moment_slope_with_log_volume": 0.41, "hydrostatic_bulk_modulus_GPa": 17.7}, "structure": {"origin_choice": 2, "cell": {"a": 5.937, "b": 13.489, "c": 24.203}, "sites": [["Rb", "16g", 0.125, 0.125, 0.3023], ["V", "8a", 0.125, 0.125, 0.125], ["V", "8b", 0.125, 0.125, 0.625], ["Se", "32h", 0.1211, 0.2756, 0.429]], "relaxed_in": "r²SCAN+rVV10", "starting_structure": "a calculated one from the Materials Project"}, "ground_state": {"method": "r²SCAN+rVV10", "program": "dft", "energy_above_hull_meV_per_atom": 64, "band_gap_eV": 0.58, "magnetic_order": "antiferromagnetic"}, "notes_on_the_results": {"notes": ["With 2% less and more volume (steps of 0.02 in ln V), and the shape and atoms relaxed, in the same magnetic order, the pressure changes by +0.37 and −0.33 GPa, which is a bulk modulus of 17.7 GPa. Each 1% of volume changes a by 0.16%, b by 0.49% and c by 0.35%.", "The r²SCAN+rVV10 gap changes by −10 meV when squeezed and by +10 meV when stretched, so dE/d ln V is 0.51 eV and dE/dP is −29.0 meV per GPa.", "The least direct gap changes by −8 meV when squeezed and by +8 meV when stretched, so its dE/d ln V is 0.40 eV and its dE/dP is −22.8 meV per GPa.", "The integral of the spin density's size, which is 0.51 μB per atom, changes by −0.84% when squeezed and by +0.80% when stretched, so d ln m/d ln V is 0.41.", "A slope of under 1 eV in the volume is within the method's error, so even its sign is unsure.", "The remaining notes are on the crystal's structure and ground state.", "In its magnetic order, a distortion strains the crystal by up to 0.3% and shifts atoms by up to 0.09 Å, which is averaged out in the structure that is given."]}, "run_times": {"this_property": ["r²SCAN+rVV10 relaxation in a fixed cell, 11 runs (32 atoms, 48 k-points, spin-polarised): from 49 s (1 step) to 4.6 min (5 steps) on 16 vCPUs, summing to 24 min.", "r²SCAN+rVV10 single point with band energies, 3 runs (32 atoms, 48 k-points, bands at 55 k-points, spin-polarised): 95 s to 2.0 min each on 16 vCPUs (AMD EPYC), summing to 5.4 min.", "Together these used 7.8 vCPU-hours."]}}